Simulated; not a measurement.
{"subject": "Diffusion of one V adatom on TiN(111), with a full layer of F in the places of the next N", "series": ["Adatoms on TiN(111), with a full layer of F in the places of the next N, in which the adatom changes"], "substrate": "The cell has Ti₄₈F₁₂N₃₆O₁₂ and one adatom, in 10.35 × 10.35 Å at 120°, and is 24.9 Å high. The slab was cut from the bulk crystal, with 7 atomic layers, of which 4 are Ti. The lowest 3 are held at the bulk's places. A held layer of O covers its back. Its lattice constants are r²SCAN+rVV10's. The full, ordered layer is an idealised ending. The clean slab was relaxed in each semilocal method, also from one random shake, which found nothing lower by over 0.02 eV.", "method": {"r²SCAN+rVV10": "Plane-wave PAW in the DFT code, with a cutoff of 570 eV (the middle of a smooth one), 3 × 3 k-points centred on Γ, Gaussian smearing of 0.15 eV extrapolated to zero, and a dipole correction. Spin is collinear, with a free moment. Each site and saddle is converged to 0.03 eV/Å on DFT's own forces, and each saddle's DFT curvature along its path is negative or nearly zero, unless a doubt says otherwise. Forces had an SCF tolerance of 1e-6 eV an atom, which is looser than the default. Each energy had the default, and the program's search for lower electronic states.", "rev-vdW-DF2": "Converged in the same way in the same cell, with a cutoff of 510 eV. r²SCAN+rVV10's points didn't give its barriers, so it had a search of its own, from those paths.", "RPBE": "Converged in the same way in the same cell, with a cutoff of 510 eV. r²SCAN+rVV10's points didn't give its barriers, so it had a search of its own, from those paths.", "search": "The learned potential PET-MAD-S v1.6.0 and then PET-OMat-S v1.0.0, corrected to this case's 47 r²SCAN+rVV10 points, proposed the structures. From 6 unlike places it found 3 sites and traced 5 paths between sites. Exchange with the surface's atoms isn't covered. Every energy here is DFT's, but which sites a saddle joins, and the stability of each point in other directions, rest on that corrected potential. Two uncorrected potentials also relaxed starts on and between the surface's caps. DFT tried 2 proposals of theirs, which gave no site under the lowest until then.", "left_out": "The energies have no zero-point or thermal part, and no spin–orbit coupling. The cell is neutral, and the surface has no defects but those named."}, "known_errors": ["Against 87 measured barriers on flat faces, mostly of metals, r²SCAN+rVV10's median error is 26% (0.08 eV), more often too high than too low, which misses our mark of 20%. Between cases that share an adatom or a substrate and differ by over 0.1 eV, it has the right order in 169 of 186 pairs, with a mean error of 47% of the mean difference. The measurements have errors too, and those of different laboratories sometimes differ severalfold. Only 9 of them aren't on metals (Ge(001), Si(001), TiO2(110), graphene), and there the median error is 31% (0.09 eV), or 26% in PBEsol.", "Against 26 measured adsorption energies of metal atoms, nearly all on metals, r²SCAN+rVV10's median error is 26% (0.53 eV; always guessing the measured median gives 15%), and it binds too strongly in 21. That misses our mark of 10%.", "A harder search from other starts, begun on another potential, was made for 19 random cases of this sort (4 slower ones, on the less symmetric faces above all, had not ended, and may do worse). It changed 1 of 18 barriers by over 0.03 eV (+0.12 eV), and 3 more had a value in only one of the searches. Rearranged structures are only met by chance, and it met one over 0.1 eV below the usual search's lowest in 4 of those cases. In one its lowest site was 0.1 eV (3%) lower.", "Thicker or wider slabs of this sort weren't tried with an adatom."], "meanings": "An adsorption energy is from the clean slab and the free atom, and is negative where the atom binds. A barrier for hopping is the highest saddle on the lowest route that was found from the adatom's lowest site to a copy of it, less that site's energy. A structure counts as rearranged, and not as a site, if an atom of the slab has left its place, or if the adatom lies over 2 Å below where it would touch the slab from above (by covalent radii). The capping F isn't counted in that height, so a site may lie between the caps or under them. At a site no such F has come off the slab.", "doubts": ["Some of these results are doubtful; see the notes after them."], "energies_eV": {"barrier for hopping, in the easiest direction": {"r²SCAN+rVV10": 0.648, "rev-vdW-DF2": 0.818, "RPBE": 0.638}, "adsorption energy": {"r²SCAN+rVV10": -1.441, "rev-vdW-DF2": -1.689, "RPBE": -1.203}, "adsorption energy in the rearranged structure": {"r²SCAN+rVV10": -1.551}}, "agreement_between_methods": ["The barrier for hopping spans 0.180 eV among these 3 methods, or 26% of their mean size.", "The adsorption energy spans 0.486 eV among these 3 methods, or 34% of their mean size.", "They agree on the sign of each energy that more than one of them gives."], "routes_in_r²SCAN+rVV10": {"barrier for hopping, in the easiest direction": "Routes of this height span the whole plane. On the corrected potential one of them has 4 moves, of 1.0, 1.4, 1.6 and 1.0 Å, and advances by (-2.6, -1.5) Å."}, "sites_and_saddles_in_r²SCAN+rVV10": {"lowest site": {"nearest_neighbours_A": "1 F at 2.03, 1 F at 2.04, 1 Ti at 2.41, 1 F at 2.67, 2 Ti at 2.78", "height_over_the_clean_slab's_outermost_atom_A": 0.82, "most_displaced_atom_of_the_slab": "F, by 0.92 Å, with its neighbours 1 V at 2.03, 1 Ti at 2.20, 1 Ti at 2.23 Å", "adatom's_Bader_charge_e": 0.69, "adatom's_Hirshfeld_moment_muB": 3.02, "cell's_moment_muB": 2.32, "change_in_the_work_function_eV": -0.58, "atoms_around_the_adatom_A": "V 0.00 0.00 0.00; F -0.20 2.02 -0.16; F -0.20 -2.02 -0.17; Ti 1.04 0.00 -2.18; F -2.56 0.00 -0.75; Ti -1.39 1.45 -1.92; Ti -1.39 -1.46 -1.92; F 2.86 0.00 -0.87; N -0.71 0.00 -3.23; Ti 0.91 2.84 -1.91; Ti 0.91 -2.85 -1.91; F -2.48 2.99 -0.87; F -2.48 -3.00 -0.87; N 1.91 1.52 -3.18; N 1.91 -1.52 -3.18; F 2.74 2.96 -0.81; F 2.74 -2.97 -0.81"}, "saddle of the hop": {"energy_over_the_lowest_site_eV": 0.648, "nearest_neighbours_A": "2 F at 2.01, 1 Ti at 2.81, 1 F at 2.84, 1 F at 3.09, 2 Ti at 3.28", "height_over_the_clean_slab's_outermost_atom_A": 1.37, "most_displaced_atom_of_the_slab": "F, by 0.40 Å", "adatom's_Bader_charge_e": 0.86, "adatom's_Hirshfeld_moment_muB": 3.54, "cell's_moment_muB": 3.82, "change_in_the_work_function_eV": -0.96, "adatom's_rough_share_of_the_motion_along_the_path": 0.37, "atoms_around_the_adatom_A": "V 0.00 0.00 0.00; F 0.20 -1.71 -1.03; F 0.20 1.71 -1.04; Ti 0.99 0.00 -2.63; F -2.53 0.00 -1.30; F 2.75 0.00 -1.41; Ti -1.46 -1.41 -2.57; Ti -1.46 1.41 -2.57; N -0.68 0.00 -3.81; F -2.39 -2.97 -1.42; F -2.39 2.97 -1.42; Ti 1.04 -2.99 -2.60; Ti 1.04 2.99 -2.60"}, "other site 1": {"energy_over_the_lowest_site_eV": 0.478, "nearest_neighbours_A": "2 F at 2.10, 1 F at 3.10, 1 F at 3.15, 1 Ti at 3.24", "height_over_the_clean_slab's_outermost_atom_A": 1.81, "most_displaced_atom_of_the_slab": "F, by 0.25 Å", "adatom's_Bader_charge_e": 0.75, "adatom's_Hirshfeld_moment_muB": 3.96, "cell's_moment_muB": 4.3, "change_in_the_work_function_eV": -0.85, "atoms_around_the_adatom_A": "V 0.00 0.00 0.00; F 0.06 1.36 -1.60; F 0.06 -1.37 -1.59; F -2.49 -0.01 -1.85; F 2.61 -0.01 -1.76; Ti 0.95 -0.01 -3.10; Ti -1.62 1.55 -3.05; Ti -1.62 -1.56 -3.05"}, "rearranged structure": {"energy_over_the_lowest_site_eV": -0.109, "nearest_neighbours_A": "1 F at 1.86, 2 F at 2.21, 2 Ti at 2.62, 1 Ti at 2.99", "height_over_the_clean_slab's_outermost_atom_A": 0.86, "most_displaced_atom_of_the_slab": "F, by 1.55 Å, with its neighbours 1 V at 1.86, 1 Ti at 2.21 Å", "adatom's_Bader_charge_e": 0.85, "adatom's_Hirshfeld_moment_muB": 2.57, "cell's_moment_muB": 1.58, "change_in_the_work_function_eV": -0.64, "atoms_around_the_adatom_A": "V 0.00 0.00 0.00; F 0.91 -1.59 0.33; F -1.96 0.73 -0.69; F 0.35 2.07 -0.70; Ti 1.28 0.74 -2.16; Ti -1.28 -0.73 -2.16; Ti 1.19 -2.06 -1.82; F 3.02 0.81 -0.86; F -2.21 -2.21 -0.86; N -0.45 0.78 -3.23; Ti -1.33 2.29 -2.13; N 2.14 -0.75 -3.19; N -0.42 -2.23 -3.19; F 3.11 -2.24 -0.87; F 0.38 -3.82 -0.87"}}, "in_the_other_searches": {"rev-vdW-DF2": {"lowest site": {"nearest_neighbours_A": "2 F at 2.01, 1 Ti at 2.37, 1 F at 2.68, 2 Ti at 2.78", "size_of_the_adatom's_moment_muB": 2.58}, "saddle of the easiest hop": {"nearest_neighbours_A": "1 F at 2.08, 1 F at 2.77, 1 F at 3.26, 1 F at 3.34, 1 Ti at 3.46", "size_of_the_adatom's_moment_muB": 4.21}}, "RPBE": {"lowest site": {"nearest_neighbours_A": "2 F at 2.01, 1 Ti at 2.44, 1 F at 2.72, 1 Ti at 2.83, 1 Ti at 2.84", "size_of_the_adatom's_moment_muB": 2.71}, "saddle of the easiest hop": {"nearest_neighbours_A": "1 F at 2.12, 1 F at 2.75, 1 F at 3.32, 1 F at 3.41, 1 Ti at 3.58", "size_of_the_adatom's_moment_muB": 4.2}}}, "clean_surface": {"work_function_eV": {"r²SCAN+rVV10": 4.28, "rev-vdW-DF2": 4.67, "RPBE": 4.54}, "top_layer's_d_band_centre_from_the_Fermi_level_eV": {"r²SCAN+rVV10": {"Ti": 0.63}}}, "free_atom": {"moment_muB": {"r²SCAN+rVV10": 5.0, "rev-vdW-DF2": 5.0, "RPBE": 5.0}, "has_fractional_occupations_in": ["rev-vdW-DF2"], "note": "Each is that method's lowest state, while the real atom has 3 unpaired electrons (by ASE's table)."}, "notes_on_the_results": {"doubts": ["The search in rev-vdW-DF2 and RPBE ended with a site or path that DFT hadn't converged and that might change a barrier.", "RPBE converged on a lower minimum than the one given, which the search's last paths don't include, so it may have missed a lower site.", "The search met a structure in which the atom has gone beneath the surface, or displaced or reacted with its atoms, and which is 0.11 eV lower in r²SCAN+rVV10, 0.21 eV lower in rev-vdW-DF2 and 0.48 eV lower in RPBE. So any barriers are those of a metastable adatom, and the barrier to that structure, which wasn't calculated, may be lower.", "In r²SCAN+rVV10, rev-vdW-DF2 and RPBE a path between sites that is lower than the hop leads down into a rearranged structure, on the corrected potential. It wasn't counted as a hop, so the atom may well sink or react before it hops, and no rates are given."]}, "run_times": ["r²SCAN+rVV10 relaxation of a clean slab (108 atoms): 615 s on 16 vCPUs (AMD EPYC).", "search for sites and paths on the learned potential PET-MAD-S v1.6.0 (109 atoms): 251 s on 8 vCPUs (Intel Xeon).", "r²SCAN+rVV10 single points that steer the search in the DFT code, 10 runs (109 atoms): 16 to 40 s each on one H100.", "search for sites and paths on the learned potential PET-MAD-S v1.6.0, corrected to the DFT points so far (109 atoms): 423 s on 8 vCPUs (Intel Xeon).", "search for sites and paths on the learned potential PET-OMat-S v1.0.0, corrected to the DFT points so far, 19 runs (109 atoms): 205 to 895 s each on 8 vCPUs (AMD EPYC, Intel Xeon).", "r²SCAN+rVV10 points that settle a minimum, and its search for lower states, in the DFT code, 3 runs (109 atoms): 67 to 95 s each on one H100.", "r²SCAN+rVV10 points that settle a saddle, and its search for lower states, in the DFT code, 4 runs (109 atoms): 81 to 150 s each on one H100.", "search for sites between the caps, on the learned potential PET-MAD-S v1.6.0 (109 atoms): 64 s on 16 vCPUs (Intel Xeon).", "search for sites between the caps, on the learned potential PET-OMAD-S v1.0.0 (109 atoms): 38 s on 16 vCPUs (Intel Xeon).", "r²SCAN+rVV10 single point of a clean slab, with the search for lower states, in the DFT code (108 atoms): 613 s on 16 vCPUs (AMD EPYC).", "r²SCAN+rVV10 states of a free atom in the DFT code (1 atoms): 83 s on 8 vCPUs (AMD EPYC).", "rev-vdW-DF2 relaxation of a clean slab, 2 runs (108 atoms): 41 to 285 s each on 16 vCPUs (AMD EPYC).", "rev-vdW-DF2 single point of a clean slab, with the search for lower states, in the DFT code (108 atoms): 246 s on 16 vCPUs (AMD EPYC).", "rev-vdW-DF2 states of a free atom in the DFT code (1 atoms): 82 s on 8 vCPUs (AMD EPYC).", "rev-vdW-DF2 points that settle a minimum, and its search for lower states, in the DFT code, 7 runs (109 atoms): 35 to 101 s each on one H100.", "rev-vdW-DF2 points that settle a saddle, and its search for lower states, in the DFT code, 10 runs (109 atoms): 60 to 195 s each on one H100.", "rev-vdW-DF2 single points that steer the search in the DFT code, 3 runs (109 atoms): 18 to 25 s each on one H100.", "RPBE relaxation of a clean slab, 2 runs (108 atoms): 29 to 284 s each on 16 vCPUs (AMD EPYC).", "RPBE single point of a clean slab, with the search for lower states, in the DFT code (108 atoms): 239 s on 16 vCPUs (AMD EPYC).", "RPBE states of a free atom in the DFT code (1 atoms): 34 s on 8 vCPUs (AMD EPYC).", "RPBE points that settle a minimum, and its search for lower states, in the DFT code, 4 runs (109 atoms): 40 to 109 s each on one H100.", "RPBE points that settle a saddle, and its search for lower states, in the DFT code, 9 runs (109 atoms): 63 to 145 s each on one H100.", "RPBE single points that steer the search in the DFT code, 3 runs (109 atoms): 13 to 24 s each on one H100."]}